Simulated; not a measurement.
{"formula": "MgBeS2", "space_group": "P-4m2", "property": "electric field gradients and quadrupole couplings", "method": {"name": "r²SCAN", "program": "dft", "known_error": "In our tests on 74 crystals, 83 quadrupole couplings of various elements lay typically 10% from the measured ones, and within 25% four times in five, though small ones can be far off."}, "notes": ["The gradients are for atoms at rest. Vzz is the tensor's principal value of largest size. A coupling is the size of eQVzz/h, for the isotope's tabulated quadrupole moment Q (Stone, IAEA, INDC(NDS)-0833, 2021).", "The remaining notes are on the crystal's structure and ground state.", "The gap in r²SCAN is typically 20 to 30% too narrow, by our tests."], "structure": {"cell": {"a": 3.669, "c": 5.435}, "sites": [["Mg", "1a", 0, 0, 0], ["Be", "1c", 0.5, 0.5, 0.5], ["S", "2g", 0, 0.5, 0.2881]], "relaxed_in": "r²SCAN", "starting_structure": "a calculated one from the Alexandria database"}, "values": {"sites": {"Mg": {"Vzz_1e21_V_per_m2": -1.19, "asymmetry": 0.0, "Vzz_axis": "along c", "isotope": "25Mg", "quadrupole_coupling_size_MHz": 5.74, "highest_NQR_line_MHz": 1.72}, "Be": {"Vzz_1e21_V_per_m2": 0.136, "asymmetry": 0.0, "isotope": "9Be", "quadrupole_coupling_size_MHz": 0.174, "highest_NQR_line_MHz": 0.087}, "S": {"Vzz_1e21_V_per_m2": -5.27, "asymmetry": 0.69, "isotope": "33S", "quadrupole_coupling_size_MHz": 8.84, "highest_NQR_line_MHz": 4.75}}}, "ground_state": {"method": "r²SCAN", "program": "dft", "energy_above_hull_meV_per_atom": 104, "magnetic_order": "none"}, "run_times": {"this_property": ["r²SCAN single point with electric field gradients (4 atoms, 490 k-points): 4 s on 4 vCPUs (AMD EPYC)."]}}